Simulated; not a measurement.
{"material": "amorphous In₇₁W₁₆Zn₁₃ oxide", "nominal_atomic_percent": {"In": 26.54, "O": 62.62, "W": 5.98, "Zn": 4.86}, "how_its_cells_were_made": "The learned potential PET-MAD-S 1.6 cooled 6 melts of about 100 atoms (starting temperature 3100 to 3400 K) at 68 to 74 K/ps, with its pressure corrected to DFT's, to 45% of their starting temperature, and then to 300 K in a few ps. VASP, in r²SCAN+rVV10 without spin, then relaxed each glass's atoms and volume at 0 K. Springs kept the hot anions from pairing. So fast a quench leaves more disorder than a real glass has, and the composition may really crystallise or unmix.", "cells": 5, "density": {"method": "The volume that VASP's r²SCAN+rVV10 gave after the learned potential's quench.", "known_error": "It was 4% from the measured density (root mean square) in 45 oxide glasses and dense films.", "g_per_cm3": 6.85}, "thermal_conductivity": {"method": "Calculated by the harmonic theory of Allen and Feldman, in r²SCAN+rVV10 without spin, by our plane-wave PAW DFT code. That relaxed each cell's atoms again at its volume, to 0.003 eV/Å, and found its force constants by perturbation theory, at 500 eV and Γ. They were interpolated to 4×4×4 wavevectors, with the long-ranged forces of the Born charges. A mode's diffusivity sums its couplings to the others by the heat flux, and we gave that sum's delta function a Gaussian's standard deviation of 0.95 to 1 meV, which is four spacings of the lower half of the modes. The modes have Bose–Einstein statistics, and the structure is frozen at every temperature. Anharmonicity, the long free paths of sound waves, any electrons' heat and a film's interfaces are left out.", "known_error": "It usually reads low, and it failed its check on films. For about 55 bulk oxide glasses at room temperature, it gave a median 0.8 of the measured value, and 0.65 to 1.1 for eight in ten. About a quarter of those were measured as diffusivities, which we multiplied by our own heat capacities. For 19 oxide and nitride films the median was 0.8 too, but that range was 0.5 to 1.6, and it predicted the changes between one laboratory's films no better than assuming none. In–Zn and In–Ga–Zn oxides read 0.45 to 0.75, and no oxide of Hf or Zr could be checked. Other temperatures are nearly unchecked, and the cold values can be much lower still, as Si₃N₄'s was at 100 K.", "numerical_tests": "In tests on three to fourteen oxide cells each, other k-points, a higher cutoff or HSE06 moved the value at 300 K by under 2%. Twice the atoms moved Al₂O₃'s by 2%, and SiO₂'s by −1 ± 8%. VASP's force constants, with our own sum, agreed within 3% in two cells.", "cautions": ["Some of these results are doubtful; see the notes after them."], "at_300_k_w_per_m_k": 0.716, "its_standard_error_over_the_cells": 0.02, "by_cell_at_300_k_w_per_m_k": {"1": 0.717, "2": 0.743, "3": 0.744, "4": 0.638, "5": 0.739}, "thermal_diffusivity_at_300_k_mm2_per_s": 0.294, "by_temperature_w_per_m_k": {"100 K": 0.416, "150 K": 0.537, "200 K": 0.62, "250 K": 0.677, "300 K": 0.716, "400 K": 0.764, "500 K": 0.791, "600 K": 0.806}, "notes_on_the_results": {"cautions": ["In cell 2, the Bragg reflections are near or over our limit for a glass, so there may be some crystalline order.", "In cell 3, some interpolated modes away from Γ are imaginary, and are left out."]}}, "minimum_thermal_conductivity": {"method": "Cahill and Pohl's formula, for comparison, with the speeds of sound from Voigt's averages of VASP's r²SCAN+rVV10 elastic constants. For those a learned potential proposed how the ions follow a strain.", "known_error": "For about 75 oxides and nitrides, the value at 300 K was a median 1.0 times the measured one, and 0.7 to 1.6 for eight in ten. Such cells' Young's moduli average about a fifth under the measured ones, so the speeds are probably a tenth low.", "longitudinal_and_transverse_speeds_km_per_s": [4.57, 2.28], "at_300_k_w_per_m_k": 0.83, "at_high_temperature_w_per_m_k": 0.91}, "thermodynamics": {"method": "Our harmonic sums over the same r²SCAN+rVV10 modes of our DFT code, at constant volume.", "known_error": "They weren't checked against measurements. They leave out anharmonicity, expansion, the glass transition and the configurational entropy.", "heat_capacity_j_per_g_k": {"100 K": 0.166, "150 K": 0.236, "200 K": 0.289, "250 K": 0.328, "300 K": 0.356, "400 K": 0.391, "500 K": 0.412, "600 K": 0.424}, "vibrational_entropy_at_300_k_j_per_k_and_mole_of_atoms": 22.5, "zero_point_energy_mev_per_atom": 63.0}, "vibrations": {"method": "Our sums over the same harmonic r²SCAN+rVV10 modes and Allen–Feldman diffusivities of our DFT code, with the cells pooled. A participation ratio is 1 where all atoms share a mode's energy equally.", "known_error": "They weren't checked against measurements. In four cells of various glasses, VASP's wavenumbers agreed within about 5 cm⁻¹ (root mean square). So small a cell describes the lowest band poorly, and overstates a localised mode's participation ratio.", "columns": ["per cent of the modes", "their mean diffusivity in mm²/s", "per cent of the conductivity at 300 K", "their mean participation ratio at Γ", "per cent of the infrared intensity at Γ, by the Born charges of every cell"], "by_wavenumber_per_cm": {"0 to 100": [13.1, 0.474, 26.9, 0.28, 1.8], "100 to 200": [21.7, 0.356, 32.3, 0.35, 7.1], "200 to 300": [15.3, 0.22, 13.1, 0.36, 11.8], "300 to 400": [13.2, 0.228, 10.4, 0.28, 22.0], "400 to 500": [12.0, 0.232, 8.4, 0.24, 19.4], "500 to 600": [10.3, 0.194, 5.1, 0.19, 14.6], "600 to 700": [7.8, 0.174, 2.8, 0.13, 10.3], "700 to 800": [3.0, 0.147, 0.8, 0.1, 6.4], "800 to 900": [2.1, 0.061, 0.2, 0.05, 5.2], "900 to 1000": [1.3, 0.018, 0.0, 0.04, 1.5], "1000 to 1100": [0.1, 0.004, 0.0, 0.01, 0.1]}}, "dielectric_response": {"method": "Perturbation theory in r²SCAN+rVV10 by our DFT code, on a shifted 2×2×2 mesh, with the ions' part from the harmonic modes at Γ. One soft mode can dominate that part in a cell, so these are medians over every cell.", "known_error": "These weren't themselves checked against measurements. In 356 oxide cells both constants were a median 2% above those of a method in VASP, whose static constant erred by about 25% against measured oxides. That one was 1.6 to 1.8 times too high for five of nine films with much La or Zr, and only 0.4 to 0.6 of the four highest measured constants, those of Nb₂O₅, SrTa₂O₆, LaLuO₃ and a bismuth borate.", "electronic_dielectric_constant": 4.44, "static_dielectric_constant": 18.8, "mean_born_charges_e": {"In": 3.38, "O": -2.19, "W": 6.15, "Zn": 2.19}}, "notes_on_the_results": {"remarks": ["One melt gave no relaxation. The relaxation stalled."]}, "run_times": ["r²SCAN+rVV10 relaxation, perturbation theory with a field and Allen–Feldman sums in our DFT code, 5 runs (97 to 104 atoms): 511 to 750 s each on 16 vCPUs (AMD EPYC)."]}